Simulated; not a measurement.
{"formula": "AlO(OH)", "space_group": "Pnma", "property": "Seebeck coefficient against doping and temperature", "of": {"carriers": "holes"}, "method": {"name": "Boltzmann equation at a constant relaxation time, on r²SCAN's bands with spin–orbit coupling", "program": "The DFT code and BoltzTraP2 26.3.1", "known_error": "In our only tests with gaps over 1 eV in r²SCAN, on three oxides and TiCoSb, whose gaps reach 2.2 eV, it fell short of all 14 measured coefficients, typically by a third. Our checks add no k-points between the lines that a note describes, so a value can occasionally be off by several times what they show, above all where many bands cross near an edge, as in a supercell."}, "notes": ["Each mass is that of one parabolic band with as many holes and the same conductivity or Seebeck coefficient.", "The values without an axis are for grains of all orientations side by side.", "While one sign of carrier conducts, the coefficient depends on how the relaxation time changes with energy, and not on its length. The second set of values has scattering in proportion to the density of states, which in doped crystals missed measurements by more, nearly always falling short, and sometimes had the wrong sign.", "Doping only moves the Fermi level in the static crystal's bands, which is crude at 10²¹ per cm³. Phonon drag and polarons are left out, and whether the crystal can be so doped or so heated isn't calculated.", "The remaining notes are on the crystal's structure and ground state.", "The gap in r²SCAN is typically 20 to 30% too narrow, by our tests."], "caution": "Some of these results are doubtful; see the notes after them.", "structure": {"cell": {"a": 9.417, "b": 2.843, "c": 4.398}, "sites": [["Al", "4c", 0.1443, 0.25, 0.0466], ["O", "4c", 0.3014, 0.25, 0.7901], ["O", "4c", 0.4462, 0.25, 0.3035], ["H", "4c", 0.4114, 0.25, 0.0899]], "relaxed_in": "r²SCAN", "starting_structure": "a measured one from the Crystallography Open Database"}, "values": {"net_doping_per_cm3": [1e+18, 1e+19, 1e+20, 1e+21], "seebeck_coefficient_microvolt_per_K": {"300 K": [645, 447, 253, 93], "600 K": [740, 541, 345, 165], "900 K": [798, 599, 402, 213]}, "seebeck_coefficient_with_scattering_by_density_of_states_microvolt_per_K": {"300 K": [602, 404, 211, 58], "600 K": [685, 487, 290, 112], "900 K": [736, 538, 341, 154]}, "seebeck_coefficient_by_axis_microvolt_per_K": {"a": {"300 K": [632, 434, 240, 79], "600 K": [717, 519, 322, 141], "900 K": [772, 574, 376, 189]}, "b": {"300 K": [640, 442, 249, 92], "600 K": [736, 538, 342, 162], "900 K": [796, 598, 401, 214]}, "c": {"300 K": [669, 471, 275, 109], "600 K": [767, 569, 372, 187], "900 K": [821, 622, 424, 232]}}, "conductivity_over_relaxation_time_1e18_per_ohm_m_s": {"300 K": [0.01, 0.1, 1.0, 9.9], "600 K": [0.0099, 0.099, 0.98, 9.6], "900 K": [0.0094, 0.094, 0.93, 9.1]}, "conductivity_over_relaxation_time_by_axis_1e18_per_ohm_m_s": {"a": {"300 K": [0.016, 0.16, 1.5, 13], "600 K": [0.013, 0.13, 1.3, 11], "900 K": [0.011, 0.11, 1.1, 9.9]}, "b": {"300 K": [0.0055, 0.055, 0.54, 5.1], "600 K": [0.0051, 0.051, 0.51, 4.9], "900 K": [0.0048, 0.048, 0.48, 4.6]}, "c": {"300 K": [0.0097, 0.098, 1.0, 12], "600 K": [0.011, 0.12, 1.2, 13], "900 K": [0.012, 0.12, 1.2, 13]}}, "fermi_level_below_the_valence_band_top_eV": {"300 K": [-0.13, -0.07, -0.01, 0.1], "600 K": [-0.32, -0.2, -0.07, 0.08], "900 K": [-0.52, -0.35, -0.16, 0.04]}, "conductivity_mass_in_electron_masses": {"300 K": [2.7, 2.7, 2.8, 2.9], "600 K": [2.9, 2.9, 2.9, 3.0], "900 K": [3.0, 3.0, 3.0, 3.1]}, "seebeck_mass_in_electron_masses": {"300 K": [3.2, 3.2, 3.2, 3.3], "600 K": [3.4, 3.4, 3.4, 3.5], "900 K": [3.5, 3.5, 3.5, 3.6]}, "highest_power_factor_over_relaxation_time_1e10_W_per_m_K2_s": {"300 K": 8.9, "600 K": 26, "900 K": 41}, "doping_at_that_power_factor_per_cm3": {"300 K": 5e+20, "600 K": 1e+21, "900 K": 1e+21}, "seebeck_coefficient_at_that_power_factor_microvolt_per_K": {"300 K": 128, "600 K": 165, "900 K": 213}, "gap_of_these_bands_eV": 6.58}, "ground_state": {"method": "r²SCAN", "program": "dft", "energy_above_hull_meV_per_atom": 0, "magnetic_order": "none"}, "notes_on_the_results": {"notes": ["The bands have a gap of 6.58 eV, against a gap of 6.58 eV without spin–orbit coupling.", "Within 0.3 eV of their top, the valence bands have maxima at Γ (one valley).", "The sums count the calculated bands' states within 1.2 eV of the band edges, with BoltzTraP2's limit on the Fermi function's argument (fd._FD_XMAX) set to 60. For the second set, our script finds the mean squared velocity at each energy in bins of 0.005 meV, on up to eight randomly shifted k-meshes.", "BoltzTraP2 interpolated the bands from 512 k-points that symmetry leaves distinct, and misses further points near the edges by about 1 meV. The crystal's lattice planes lie up to 9.4 Å apart, so each k-point near a band edge was put on a line of 12 across the zone, at right angles to those planes. As a check, the sums were repeated with lines of half as many, and with a Fourier series that is smoother from one line to the next, each time with other random shifts. That changes the given tables of Seebeck coefficients and conductivities by 3% or less, with a coefficient's size taken as at least 86 μV/K and at most 500.", "The highest power factor is sought among the dopings of 10¹⁷ to 10²¹ per cm³ that give the coefficient the carriers' own sign, and leave the Fermi level within 0.5 eV of the gap. At 600 and 900 K it is still rising at one of those limits."]}, "run_times": {"this_property": ["r²SCAN+SOC single point with band energies, 3 runs (16 atoms, 80 k-points): from 6 s (bands at 29 k-points) to 9 s (bands at 87 k-points) on 16 vCPUs (AMD EPYC), summing to 22 s.", "r²SCAN+SOC single point with band energies, 2 runs (16 atoms, 80 k-points, bands at 178 k-points): 1.9 to 2.6 min each on 4 vCPUs (Intel Xeon).", "BoltzTraP2, band interpolation and Boltzmann transport, 3 runs (16 atoms, 10 bands): from 25 s to 36 s (both of those: 512 irreducible k-points) on 4 vCPUs (AMD EPYC), summing to 90 s.", "BoltzTraP2, band interpolation and search for valleys (16 atoms, 10 bands, 162 irreducible k-points): 3 s on 4 vCPUs (AMD EPYC).", "Together these used 30 vCPU-minutes."]}}